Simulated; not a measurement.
{"formula": "La4RhAg", "space_group": "F-43m", "property": "plasma frequency and Fermi velocity", "method": {"name": "r²SCAN", "program": "The DFT code and BoltzTraP2 26.3.1", "known_error": "In our tests on 28 metals, its plasma frequencies missed the measured ones by 13% in the median and were mostly too high, most of all in the magnets Fe and FeSn, at 1.7 and 2.6 times the measured."}, "notes": ["BoltzTraP2 interpolated the bands from 195 irreducible k-points. The sums over the Fermi surface are at 300 K, without spin–orbit coupling. The plasma frequency is Drude's, unscreened. All electrons are taken to have one mean free path λ, which isn't calculated. Correlations that make electrons heavier are left out."], "structure": {"cell": {"a": 14.152}, "sites": [["La", "16e", 0.0998, 0.0998, 0.0998], ["La", "24f", 0.3114, 0, 0], ["La", "24g", 0.5596, 0.25, 0.25], ["Rh", "16e", 0.8913, 0.8913, 0.8913], ["Ag", "16e", 0.3294, 0.3294, 0.3294]], "relaxed_in": "r²SCAN", "starting_structure": "a calculated one from the Alexandria database"}, "values": {"plasma_frequency_eV": 1.22, "rms_fermi_velocity_1e5_m_per_s": 1.22, "resistivity_times_mean_free_path_1e-16_ohm_m2": 44.8}, "ground_state": {"method": "r²SCAN", "program": "dft", "energy_above_hull_meV_per_atom": 11, "magnetic_order": "none"}, "notes_on_the_results": {"notes": ["On their own k-mesh, these sums have 1.13 states per eV and atom at the Fermi level."]}, "run_times": {"this_property": ["r²SCAN single point with band energies, 9 runs (24 atoms, 4×4×4 k-mesh): from 38 s (bands at 10 k-points) to 8.6 min (bands at 320 k-points) on 16 vCPUs (Intel Xeon), summing to 36 min.", "BoltzTraP2, band interpolation and Boltzmann transport, 5 runs (24 atoms, 15 bands): from 3 s (35 irreducible k-points) to 8 s (195 irreducible k-points) on 4 vCPUs (AMD EPYC), summing to 24 s.", "Together these used 9.6 vCPU-hours."]}}